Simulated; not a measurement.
{"formula": "TeSe", "space_group": "P1", "property": "Raman spectrum", "method": {"name": "harmonic modes at Γ, from force constants by displacements in r²SCAN+rVV10, and Born charges and Raman tensors by perturbation theory in r²SCAN, with Placzek's formula for a powder's areas at 532 nm and 300 K, off resonance", "program": "The DFT code, with our own scripts for the modes, their symmetries and their areas", "known_error": "In our tests on 40 insulators, half of 110 measured Raman lines were met within 1.4%, and nine in ten within 7%; the line of largest area was the one that is measured strongest in 8 of 10 crystals (whose spectra we took from memory), and no efficiency was set against a measured one."}, "notes": ["Strongest means of largest area. Widths aren't calculated, and a narrow line may stand taller.", "Polar modes are given at their transverse frequencies, with only the Raman area that is scattered within about 15 cm⁻¹ of those. Their longitudinal and oblique waves scatter at other frequencies, and are left out of the lines, the total and the shares.", "Stability away from Γ wasn't calculated.", "The values leave out spin–orbit coupling.", "The remaining notes are on the crystal's structure and ground state.", "Without spin–orbit coupling, a narrow gap in r²SCAN+rVV10 of a compound of Sb, Te, Hg or Tl can be too wide as well as too narrow.", "With spin–orbit coupling a gap in r²SCAN+rVV10 is usually too narrow, so it needn't be nearer the real one than the gap without."], "caution": "Some of these results are doubtful; see the notes after them.", "structure": {"cell": {"a": 4.314, "b": 4.361, "c": 10.986, "alpha": 89.07, "beta": 89.46, "gamma": 61.12}, "sites": [["Te", "1a", 0, 0, 0], ["Te", "1a", 0.0043, 0.9924, 0.5149], ["Te", "1a", 0.7362, 0.7229, 0.336], ["Se", "1a", 0.5047, 0.2229, 0.1666], ["Se", "1a", 0.504, 0.23, 0.6816], ["Se", "1a", 0.7339, 0.7725, 0.8357]], "relaxed_in": "r²SCAN+rVV10", "starting_structure": "a calculated one from the Materials Project"}, "values": {"lines_allowed_by_symmetry": 15, "strongest_line_cm-1": 165, "strongest_line_percent_of_area": 25, "strongest_line_efficiency_1e-9_per_cm_per_sr": 220000, "total_efficiency_1e-9_per_cm_per_sr": 870000, "lines": [{"frequency_cm-1": 42, "symmetry": "A", "area_percent_of_strongest": null, "kinetic_energy_and_motion": "Te 76%, Se 24%"}, {"frequency_cm-1": 55, "symmetry": "A", "area_percent_of_strongest": 5, "kinetic_energy_and_motion": "Te 62%, Se 38%"}, {"frequency_cm-1": 63, "symmetry": "A", "area_percent_of_strongest": "<1", "kinetic_energy_and_motion": "Te 52%, Se 48%"}, {"frequency_cm-1": 88, "symmetry": "A", "area_percent_of_strongest": 1, "kinetic_energy_and_motion": "Te 62%, Se 38%"}, {"frequency_cm-1": 99, "symmetry": "A", "area_percent_of_strongest": 9, "kinetic_energy_and_motion": "Te 81%, Se 19%"}, {"frequency_cm-1": 102, "symmetry": "A", "area_percent_of_strongest": 7, "kinetic_energy_and_motion": "Te 64%, Se 36%"}, {"frequency_cm-1": 108, "symmetry": "A", "area_percent_of_strongest": 9, "kinetic_energy_and_motion": "Se 58%, Te 42%"}, {"frequency_cm-1": 111, "symmetry": "A", "area_percent_of_strongest": 13, "kinetic_energy_and_motion": "Se 73%, Te 27%"}, {"frequency_cm-1": 120, "symmetry": "A", "area_percent_of_strongest": 12, "kinetic_energy_and_motion": "Se 67%, Te 33%"}, {"frequency_cm-1": 153, "symmetry": "A", "area_percent_of_strongest": 45, "kinetic_energy_and_motion": "Te 74%, Se 26%"}, {"frequency_cm-1": 165, "symmetry": "A", "area_percent_of_strongest": 100, "kinetic_energy_and_motion": "Se 55%, Te 45%"}, {"frequency_cm-1": 175, "symmetry": "A", "area_percent_of_strongest": 71, "kinetic_energy_and_motion": "Se 69%, Te 31%"}, {"frequency_cm-1": 178, "symmetry": "A", "area_percent_of_strongest": 16, "kinetic_energy_and_motion": "Se 70%, Te 30%"}, {"frequency_cm-1": 185, "symmetry": "A", "area_percent_of_strongest": 34, "kinetic_energy_and_motion": "Se 71%, Te 29%"}, {"frequency_cm-1": 204, "symmetry": "A", "area_percent_of_strongest": 71, "kinetic_energy_and_motion": "Se 94%; stretches Se–Se"}], "optical_modes_by_where_symmetry_allows_them": {"Raman and infrared": "15A"}, "mean_electronic_permittivity": 18.39}, "ground_state": {"method": "r²SCAN+rVV10", "program": "dft", "energy_above_hull_meV_per_atom": 2, "magnetic_order": "none"}, "notes_on_the_results": {"notes": ["Its lines under 50 cm⁻¹ aren't counted among the strongest, in the shares or in the efficiencies. They lie close to the laser's own line, and their areas go nearly as the inverse square of an unsure frequency. As calculated, and in percent of the strongest line above 50 cm⁻¹, the area is 2 at 42 cm⁻¹.", "With a least direct gap of only 0.71 eV in r²SCAN+rVV10, the Raman strengths are rough, and in our test a gap of 1.2 eV gave ZnO the wrong strongest line. They grow fast as a gap narrows, so any error in the gap shows in them, and a laser of 2.33 eV that is near the real gap, or above it, gives other strengths, by resonance."]}, "run_times": {"this_property": ["r²SCAN+rVV10 finite-difference Γ-point phonons with their ground state (6 atoms, 252 k-points): 3.7 min on 16 vCPUs (AMD EPYC).", "r²SCAN DFPT permittivity and Born charges with their ground state (6 atoms, 252 k-points, 252-point k-mesh for the density and further k-points of its own for the field's response): 2.3 min on 16 vCPUs (AMD EPYC).", "r²SCAN DFPT Raman tensors and χ⁽²⁾ with their ground state (6 atoms, 108 k-points, 700-point k-mesh for the density and further k-points of its own for the field's response): 18 min on 16 vCPUs (AMD EPYC).", "Together these used 6.5 vCPU-hours."]}}